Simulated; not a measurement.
{"formula": "YNiC2", "space_group": "Amm2", "property": "relaxed structure and ground state", "method": {"name": "r²SCAN0", "program": "dft", "in_general": "The crystal is relaxed with density functional theory in a plane-wave PAW code, using r²SCAN0, a hybrid of r²SCAN with a quarter of exact exchange, with spin. DFT starts from a learned potential's guess (PET-MAD or PET-OMat) where that lies near the starting structure, and from the starting structure too where the guess goes far. A few collinear magnetic orders are tried wherever a moment survives, and the relaxation keeps the starting symmetry unless such an order lowers it. All this is at 0 K, for perfectly ordered crystals, without zero-point energy, spin–orbit coupling, a Hubbard U or long-range dispersion forces. Here r²SCAN relaxes each crystal first and searches its magnetic orders. r²SCAN0 then relaxes it again on a coarser k-mesh, and its energy is corrected to the usual mesh by the change that r²SCAN shows between the two. In HSE06, where we tested it, that leaves an error of about 2 meV per atom in an insulator, and up to 20 in a metal. Where both functionals give a crystal no moments and a gap of over 0.15 eV, and r²SCAN shows that the coarser mesh displaces its structure, that is corrected in the same way.", "caveats": ["Elemental Ni's magnetic order and energy are in doubt, since its d orbitals have several states. In our tests in HSE06, a ferromagnet of lower symmetry lay 0.05 eV per atom below the cubic one that was compared."]}, "notes": ["r²SCAN0 began from r²SCAN's result, and ran on a coarser k-mesh. Its energy is corrected to the usual mesh by the change that r²SCAN shows between the two, which in a metal leaves it uncertain by 5 to 20 meV per atom.", "Elemental Ni's magnetic order and energy are in doubt, since its d orbitals have several states. In our tests in HSE06, a ferromagnet of lower symmetry lay 0.05 eV per atom below the cubic one that was compared."], "values": {"volume_Å3_per_atom": 11.96, "density_g_per_cm3": 5.96, "formation_energy_eV_per_atom": -0.408, "band_gap_eV": 0.0, "magnetic_order": "none"}, "structure": {"cell": {"a": 3.591, "b": 4.448, "c": 5.989}, "sites": [["Y", "2a", 0, 0, 0], ["Ni", "2b", 0.5, 0, 0.3945], ["C", "4e", 0.5, 0.1524, 0.6995]], "relaxed_in": "r²SCAN0", "starting_structure": "a calculated one from the Materials Project", "before_relaxation": {"space_group": "Amm2", "cell": {"a": 3.611, "b": 4.486, "c": 5.982}, "sites": [["Y", "2a", 0, 0, 0], ["Ni", "2b", 0.5, 0, 0.3897], ["C", "4e", 0.5, 0.1526, 0.6999]]}}, "notes_on_the_results": {"notes": ["Relaxed YNiC₂: space group Amm2, 4 atoms in the primitive cell, 11.96 Å³ per atom, 5.96 g/cm³", "Neighbours: Y has 8 C (4 at 2.63 and 4 at 2.65 Å) and 6 Ni (4 at 2.93 and 2 at 2.97 Å). Ni has 4 C (2 at 1.94 and 2 at 1.95 Å) and 6 Y (4 at 2.93 and 2 at 2.97 Å). C has 1 C at 1.36 Å, 2 Ni at 1.94 and 1.95 Å and 4 Y (2 at 2.63 and 2 at 2.65 Å). The shortest Y–Y distance is 3.59 Å and Ni–Ni 3.59 Å.", "Formation energy: −0.408 eV per atom, from hcp Y (space group P6_3/mmc, antiferromagnetic in the lowest state that our search found in r²SCAN0, unlike the real metal), fcc Ni (space group Fm-3m, antiferromagnetic in the lowest state that our search found in r²SCAN0, unlike the real metal) and graphite (space group P6_3/mmc).", "Magnetism: no moments. No lower state with moments came from a search in r²SCAN, or from a start with high spins in r²SCAN0.", "r²SCAN had relaxed the crystal to 12.11 Å³ per atom.", "Band gap (r²SCAN0): none, so it is a metal."]}, "run_times": {"this_calculation": ["r²SCAN single point, 6 runs (4 atoms): from 6 s (640 k-points, light settings) to 38 s (4,500 k-points) on 4 vCPUs, summing to 83 s.", "r²SCAN relaxation (4 atoms, 800 k-points, 6 steps): 13 s on 4 vCPUs (AMD EPYC).", "r²SCAN relaxation (4 atoms, 4,050 k-points, 4 steps): 23 s on 16 vCPUs (AMD EPYC).", "r²SCAN0 single point, 3 runs (4 atoms, 9×9×9 k-mesh): from 2.6 min (spin-polarised) to 4.7 min on 16 vCPUs (Intel Xeon), summing to 10 min.", "r²SCAN0 relaxation (4 atoms, 9×9×9 k-mesh, 7 steps): 8.6 min on 16 vCPUs (Intel Xeon).", "Together these used 5.2 vCPU-hours."]}}